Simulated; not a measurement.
{"formula": "Ba4ZrSe6", "space_group": "R-3c", "property": "band gap under pressure", "method": {"name": "r²SCAN+rVV10, from cells of slightly less and more volume with the shape and atoms relaxed, at 0 K", "program": "dft", "known_error": "In our tests of r²SCAN on nine mostly stiff crystals without moments, the gap's dE/d ln V was on average 1.0 eV from the measured one and its dE/dP 7 meV per GPa, though a soft crystal's error per GPa can be many times that."}, "notes": ["The remaining notes are on the crystal's structure and ground state.", "The gap in r²SCAN+rVV10 is typically 20 to 30% too narrow, by our tests."], "structure": {"cell": {"a": 12.453, "c": 15.517}, "sites": [["Ba", "6a", 0, 0, 0.25], ["Ba", "18e", 0.3748, 0, 0.25], ["Zr", "6b", 0, 0, 0], ["Se", "36f", 0.0282, 0.1907, 0.3985]], "relaxed_in": "r²SCAN+rVV10", "starting_structure": "a guess, made by putting other elements into another crystal's structure, and relaxing or resizing it with learned potentials"}, "values": {"gap_slope_with_pressure_meV_per_GPa": -23.4, "gap_slope_with_log_volume_eV": 1.01, "least_direct_gap_slope_with_log_volume_eV": 1.18, "hydrostatic_bulk_modulus_GPa": 43.0}, "ground_state": {"method": "r²SCAN+rVV10", "program": "dft", "energy_above_hull_meV_per_atom": 0, "band_gap_eV": 1.81, "magnetic_order": "none"}, "notes_on_the_results": {"notes": ["With 2% less and more volume (steps of 0.02 in ln V), and the shape and atoms relaxed, the pressure changes by +0.90 and −0.82 GPa, which is a bulk modulus of 43.0 GPa. Each 1% of volume changes a by 0.37% and c by 0.25%.", "The r²SCAN+rVV10 gap changes by −21 meV when squeezed and by +20 meV when stretched, so dE/d ln V is 1.01 eV and dE/dP is −23.4 meV per GPa.", "The least direct gap changes by −24 meV when squeezed and by +23 meV when stretched, so its dE/d ln V is 1.18 eV and its dE/dP is −27.4 meV per GPa."]}, "run_times": {"this_property": ["r²SCAN+rVV10 relaxation in a fixed cell, 5 runs (22 atoms, 54 k-points): from 11 s (1 step) to 23 s (3 steps) on 16 vCPUs (AMD EPYC), summing to 81 s.", "r²SCAN+rVV10 single point with band energies, 3 runs (22 atoms, 3×3×3 k-mesh, bands at 10 k-points): 9 to 13 s each on 16 vCPUs, summing to 32 s.", "Together these used 30 vCPU-minutes."]}}